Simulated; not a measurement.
{"formula": "La2Pd2In", "space_group": "P4/mbm", "property": "surface energy and work function", "of": {"face": "(2 0 1)", "termination": "Pd, with La at 0.30 Å beneath it as cut"}, "method": {"name": "r²SCAN on a slab", "program": "dft", "known_error": "In our r²SCAN tests, work functions were 0.2 eV too low on average and up to 0.7 (37 faces of 16 crystals), and five elements' mean surface energies within 21% of measurement; compounds' are untested."}, "notes": ["The surface stress is rough: in our test on one face of a metal, it went from 0.8 to 1.9 N/m with the mesh and the thickness.", "The cut breaks 13.5 La–Pd (2.95 to 3.14 Å), 9.0 La–In (3.53 Å), 6.8 La–La (3.96 Å) and 4.5 Pd–In (3.12 Å) bonds per nm², for the two new faces together.", "The slab is bare and stoichiometric. A learned potential (PET-OMat) chose its cut and starting positions, from which r²SCAN relaxed it. A reconstruction may have been missed, and no other thickness was tried."], "caution": "The crystal's structure or ground state is in some doubt; see the notes after the results.", "values": {"surface_energy_J_per_m2": 0.9, "work_function_eV": 3.07, "tensile_surface_stress_averaged_over_directions_N_per_m": 0.9, "outer_atoms_move_out_from_slab_middle_A": {"Pd": -0.31}}, "structure": {"cell": {"a": 7.924, "c": 3.959}, "sites": [["La", "4g", 0.1768, 0.6768, 0], ["Pd", "4h", 0.3725, 0.8725, 0.5], ["In", "2b", 0, 0, 0.5]], "relaxed_in": "r²SCAN", "starting_structure": "a calculated one from the Materials Project", "slab": {"atoms": 40, "thickness_A": 11.2, "surface_cell": {"a": 7.92, "b": 11.2, "gamma": 90.0}}}, "ground_state": {"method": "r²SCAN", "program": "dft", "energy_above_hull_meV_per_atom": 0, "magnetic_order": "none"}, "notes_on_the_results": {"notes": ["The remaining notes are on the crystal's structure and ground state.", "Learned potentials relaxed some other structures of this formula and put them higher, and DFT didn't calculate them, so one may still be lower."]}, "run_times": {"this_property": ["The learned potential PET-OMat, first guess at the structure, which DFT may not use (10 atoms): 12 s on 4 vCPUs (AMD EPYC).", "The learned potential PET-OMat, screening and relaxations of candidate slabs, 3 runs (at most 112 atoms): from 41 s (1 face) to 2.8 min (10 faces) on 16 vCPUs (AMD EPYC), summing to 4.8 min.", "r²SCAN relaxation in a fixed cell, 5 runs (cell with vacuum): from 67 s (30 atoms, 40 k-points, 4 steps) to 2.6 min (60 atoms, 20 k-points, 5 steps) on 16 vCPUs (AMD EPYC), summing to 7.4 min.", "r²SCAN single point, 10 runs: from 21 s (10 atoms, 882 k-points) to 2.0 min (60 atoms, 35 k-points, cell with vacuum) on 16 vCPUs (AMD EPYC), summing to 8.2 min.", "Together these used 5.5 vCPU-hours.", "These runs were for 5 cuts of its faces together."]}}